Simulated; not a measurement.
{"formula": "ZrTi5", "space_group": "C2/c", "property": "plasma frequency and Fermi velocity", "method": {"name": "r²SCAN", "program": "The DFT code and BoltzTraP2 26.3.1", "known_error": "In our tests on 28 metals, its plasma frequencies missed the measured ones by 13% in the median and were mostly too high, most of all in the magnets Fe and FeSn, at 1.7 and 2.6 times the measured."}, "notes": ["BoltzTraP2 interpolated the bands from 2062 irreducible k-points. The sums over the Fermi surface are at 300 K, without spin–orbit coupling. The plasma frequency is Drude's, unscreened. All electrons are taken to have one mean free path λ, which isn't calculated. Correlations that make electrons heavier are left out.", "These are the figures of the magnetic order that is given, and can change much with that order."], "caution": "The crystal's structure or ground state is in some doubt; see the notes after the results.", "values": {"plasma_frequency_eV": 2.36, "rms_fermi_velocity_1e5_m_per_s": 2.2, "resistivity_times_mean_free_path_1e-16_ohm_m2": 21.5, "lowest_plasma_frequency_eV": 2.29, "highest_plasma_frequency_eV": 2.48, "resistivity_times_mean_free_path_along_best_axis_1e-16_ohm_m2": 20.3, "resistivity_times_mean_free_path_along_worst_axis_1e-16_ohm_m2": 22.8, "spin_polarisation_of_current_percent": -1}, "structure": {"cell": {"a": 7.397, "b": 8.142, "c": 7.373, "beta": 100.89}, "sites": [["Zr", "4e", 0, 0.0836, 0.25], ["Ti", "4e", 0, 0.423, 0.25], ["Ti", "8f", 0.1244, 0.2522, 0.6261], ["Ti", "8f", 0.2391, 0.4136, 1.0018]], "relaxed_in": "r²SCAN", "starting_structure": "a calculated one from the Open Quantum Materials Database"}, "ground_state": {"method": "r²SCAN", "program": "dft", "energy_above_hull_meV_per_atom": 28, "magnetic_order": "ferrimagnetic", "kind_of_order_is_decided_in_this_method": false}, "notes_on_the_results": {"notes": ["The plasma frequency is 2.48 eV at 4° from [10−1], 2.30 along b and 2.29 at 4° from [101], with a root mean square of 2.36.", "The resistivity times λ is 20.3 × 10⁻¹⁶ Ω m² at 4° from [10−1], 21.7 along b and 22.8 at 4° from [101], with a harmonic mean of 21.5.", "The mean plasma frequency is 1.66 eV for the majority spin and 1.67 eV for the minority spin, which add in squares. In these sums the two spins have 0.31 and 0.49 states per eV and atom, with root-mean-square velocities of 2.48 and 2.00 × 10⁵ m/s. With one relaxation time, the current's spin polarisation is 1%, in favour of the minority spin.", "The remaining notes are on the crystal's structure and ground state.", "The magnetic order is undecided, since the lowest states are too close to rank with confidence. DFT often gives a metal weak moments that the real one lacks, so this one's may not be real."]}, "run_times": {"this_property": ["r²SCAN single point with band energies, 10 runs (12 atoms, 432 k-points, spin-polarised): from 40 s (bands at 107 k-points) to 73 s (bands at 687 k-points) on 16 vCPUs (AMD EPYC), summing to 9.2 min.", "BoltzTraP2, band interpolation and Boltzmann transport, 4 runs (12 atoms): from 6 s (19 bands, 107 irreducible k-points) to 24 s (20 bands, 2,062 irreducible k-points) on 4 vCPUs (Intel Xeon), summing to 44 s.", "Together these used 2.5 vCPU-hours."]}}